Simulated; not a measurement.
{"formula": "La6Mg2N", "space_group": "Fm-3m", "property": "magnetic ground state among collinear orders", "method": {"name": "r²SCAN", "program": "dft", "known_error": "On metals with no moment on V to Ni or in an f shell in our tests, it told rightly whether a magnet has a net moment or is an antiferromagnet in 4 of 7, gave moments to 7 of 18 that have no magnetic order, and made weak magnets' moments several times too large. Its competing phases and elements may have used any of our builds. Put on one zero, their energies agreed within 0.13 meV per atom in nine of ten, but about one magnetic run in fifty ended in another state."}, "notes": ["The moments are spins alone, and a site's is that within a sphere whose radius is about 0.4 of its atom's shortest bond.", "r²SCAN can give a metal moments that are too large, or that the real one lacks, and can choose the wrong order."], "caution": "Some of these results are doubtful; see the notes after them.", "values": {"magnetic_order": "ferromagnetic", "kind_of_order_is_decided_in_this_method": false, "net_moment_μB_per_formula_unit": 1.62, "magnetisation_T": 0.066, "site_moments_μB": {"La": 0.06, "N": 0.05}, "spin_polarisation_at_fermi_level_percent": -7, "list_of_orders": [{"order": "parallel spins", "energy_meV_per_magnetic_atom": 0}, {"order": "no moments", "energy_meV_per_magnetic_atom": 34}]}, "structure": {"cell": {"a": 10.439}, "sites": [["La", "24e", 0.2385, 0, 0], ["Mg", "8c", 0.25, 0.25, 0.25], ["N", "4a", 0, 0, 0]], "relaxed_in": "r²SCAN", "starting_structure": "a calculated one from the Alexandria database"}, "ground_state": {"method": "r²SCAN", "program": "dft", "energy_above_hull_meV_per_atom": 46}, "notes_on_the_results": {"notes": ["By their coarse meshes of k-points, the list's energies can be several meV off.", "The polarisation is averaged over about 0.1 eV, and is negative since it favours the minority spin.", "The magnetic order is undecided, since a rougher run with opposed spins, which are slight within the atomic spheres, ended near or below parallel spins and wasn't followed up. The values are for the lowest of the other states. The pairs that N bridges at over 140° are La–N–La at 4.98 Å (180°).", "No state is clearly lower than this one, of those found from seven collinear starts. The list's distances and energies, per La, are from rougher runs with fewer k-points, on the structure relaxed from parallel spins. With the two compared states relaxed and with the full k-points, the best other state lies 30 meV per La higher. Most of the moment lies outside the spheres of the atoms that count as magnetic, so these energies aren't couplings between those atoms' spins. One rougher run, whose opposed spins are slight within the atomic spheres, ended 1.5 meV per La above parallel spins, and isn't counted among the other states. So parallel spins may lead by less or not at all."]}}